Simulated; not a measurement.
{"formula": "PbGe2O6", "space_group": "P-31m", "property": "electric field gradients and quadrupole couplings", "method": {"name": "r²SCAN", "program": "dft", "known_error": "In our tests on 74 crystals, 83 quadrupole couplings of various elements lay typically 10% from the measured ones, and within 25% four times in five, though small ones can be far off."}, "notes": ["The gradients are for atoms at rest. Vzz is the tensor's principal value of largest size. A coupling is the size of eQVzz/h, for the isotope's tabulated quadrupole moment Q (Stone, IAEA, INDC(NDS)-0833, 2021).", "Spin–orbit coupling is left out, which can move the gradients at and beside Pb. In our tests it moved some heavy elements' by next to nothing, and Bi's in Bi₂Se₃ by over half.", "We haven't compared a gradient at Pb with measurement, so the known error doesn't cover it."], "values": {"sites": {"Pb": {"Vzz_1e21_V_per_m2": -5.64, "asymmetry": 0.0}, "Ge": {"Vzz_1e21_V_per_m2": 1.87, "asymmetry": 0.0, "isotope": "73Ge", "quadrupole_coupling_size_MHz": 8.88, "highest_NQR_line_MHz": 1.48}, "O": {"Vzz_1e21_V_per_m2": -12.1, "asymmetry": 0.4, "Vzz_axis": "at 80° to its shortest bond (to Ge)", "isotope": "17O", "quadrupole_coupling_size_MHz": 7.48, "highest_NQR_line_MHz": 2.18}}}, "structure": {"cell": {"a": 4.949, "c": 4.579}, "sites": [["Pb", "1a", 0, 0, 0], ["Ge", "2d", "1/3", "2/3", 0.5], ["O", "6k", 0.3644, 0, 0.2757]], "relaxed_in": "r²SCAN", "starting_structure": "a calculated one, made by putting other elements into a structure from the Materials Project or the Crystallography Open Database and relaxing it with the learned potential PET-OMat"}, "ground_state": {"method": "r²SCAN", "program": "dft", "energy_above_hull_meV_per_atom": 5, "magnetic_order": "none"}, "notes_on_the_results": {"notes": ["By Löwdin's projections, O's p orbital along the axis of Vzz holds 1.87 electrons, and the two across it 1.57 each on average. These counts move charge from anions to cations, so they compare only between sites with like neighbours, and to about 0.03 electron. In our tests such counts followed large changes of a gradient, but not always those of about 10%.", "The remaining notes are on the crystal's structure and ground state.", "At its size, the gap in r²SCAN is typically 20 to 40% too narrow, by our tests, and can be under half the real one."]}, "run_times": {"this_property": ["r²SCAN single point with electric field gradients (9 atoms, 8×8×8 k-mesh): 14 s on 4 vCPUs (Intel Xeon).", "r²SCAN single point (9 atoms, 8×8×8 k-mesh): 15 s on 4 vCPUs (Intel Xeon).", "Together these used 1.9 vCPU-minutes."]}}